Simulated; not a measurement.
{"formula": "C16H8Br2O4", "space_group": "C2/c", "property": "effective masses", "method": {"name": "r²SCAN+rVV10 without spin–orbit coupling or phonons, as the bare bands' conductivity masses, averaged over each edge's carriers at 300 K", "program": "The DFT code and BoltzTraP2 26.3.1"}, "notes": ["A carrier's mass is the harmonic mean over directions.", "The distance to the next band is the least at one k-point, among the states within 0.1 eV of the edge.", "Coordinates of k are in the reciprocal axes of the conventional cell.", "The remaining notes are on the crystal's structure and ground state.", "In a crystal of molecules, the gap in r²SCAN+rVV10 was typically 35 to 45% narrower than by G₀W₀ in our tests."], "values": {"electron_mass_mₑ": 3.7, "electron_masses_by_direction_mₑ": {"at 3° from c": 1.9, "along b": 5.0, "at 3° from the normal to the bc plane": 13}, "electron_density_of_states_mass_mₑ": 5.9, "effective_density_of_conduction_states_at_300_K_per_cm3": 3.6e+20, "conduction_bottom_at": "near k = (0, 0.58, 0)", "distance_to_the_next_conduction_band_eV": 0.03, "hole_mass_mₑ": 5.9, "hole_masses_by_direction_mₑ": {"along b": 2.5, "normal to the ab plane": 12, "along a": 42}, "hole_density_of_states_mass_mₑ": 9.6, "effective_density_of_valence_states_at_300_K_per_cm3": 7.5e+20, "valence_top_at": "zone-boundary point k = (0.5, 0.5, 0)", "distance_to_the_next_valence_band_eV": 0.0}, "structure": {"cell": {"a": 13.168, "b": 7.733, "c": 14.031, "beta": 107.39}, "sites": [["C", "8f", 0.0016, 0.0649, 0.1289], ["C", "8f", 0.0374, 0.2241, 0.097], ["C", "8f", 0.0399, 0.2274, 0.7236], ["C", "8f", 0.0423, 0.3416, 0.4179], ["C", "8f", 0.0603, 0.0948, 0.6586], ["C", "8f", 0.0999, 0.1003, 0.3705], ["C", "8f", 0.1125, 0.3544, 0.727], ["C", "8f", 0.1442, 0.1542, 0.6298], ["H", "8f", 0.0509, 0.4748, 0.4412], ["H", "8f", 0.1295, 0.4756, 0.7666], ["H", "8f", 0.1597, 0.0261, 0.3506], ["H", "8f", 0.186, 0.1051, 0.5803], ["O", "8f", 0.127, 0.2668, 0.3982], ["O", "8f", 0.1761, 0.3117, 0.6703], ["Br", "8f", 0.1693, 0.2676, 0.0769]], "relaxed_in": "r²SCAN+rVV10", "starting_structure": "a measured one from the Crystallography Open Database"}, "ground_state": {"method": "r²SCAN+rVV10", "program": "dft", "energy_above_hull_meV_per_atom": 394, "magnetic_order": "none"}, "notes_on_the_results": {"notes": ["The remaining notes are on the crystal's structure and ground state.", "Its volume ends 5% smaller than in the measured structure from which it began. The calculation leaves out thermal and zero-point expansion."], "on_the_method": {"known_error": "We have no test on crystals of molecules or on bands as narrow as its electrons' and holes', whose masses depend strongly on the functional, and whose real carriers often hop as small polarons."}}, "run_times": {"this_property": ["r²SCAN+rVV10 single point with band energies, 7 runs (60 atoms, 18 k-points): from 10 s (bands at 2 k-points) to 2.1 min (bands at 320 k-points) on 16 vCPUs, summing to 6.1 min.", "BoltzTraP2, band interpolation and Boltzmann transport (60 atoms, 10 bands, 561 irreducible k-points): 19 s on 4 vCPUs (Intel Xeon).", "Together these used 99 vCPU-minutes."]}}